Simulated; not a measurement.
{"formula": "C19H14Cl2O3", "space_group": "P2_1", "property": "orbital make-up of the electronic states", "method": {"name": "r²SCAN+rVV10, with Löwdin's projections of the states", "program": "our DFT code", "known_error": "In our tests on 61 crystals, our DFT code and VASP agreed within 0.05 eV on a centre and 1 point on a share nine times in ten, but another choice of orbitals often changes a share by 10 to 60% of itself, and typically moves a centre by 0.1 eV, or by 0.3 for an early metal's d and 0.7 for a metal's p."}, "notes": ["Our DFT code projects the states on free atoms' orbitals, made orthogonal by Löwdin's method, and our own script averages over energy, so counts and shares are approximate.", "A shell's centre is the mean energy of the middle 80% of its filled states, over all its element's atoms, and its marks are the means around their 10% and 90% points. Its count includes its share of the bonds, so a formally empty shell has one too.", "What a shell has below the lowest energy that is counted, as in the 2s bands of N, O and F, is left out, so its count can be short.", "Energies are from the valence-band top, and states are counted down to −12 eV. A shell may have gaps between its marks, so its centre is a mean and needn't be a level. Weight in a distant band can pull a mark far out, and the centre too.", "The shares of the highest filled and the lowest empty state are means over any states that are degenerate with them. Those within 0.3 eV can differ, since a flatter band nearby can outweigh that state.", "The rest of the states lies in shells that aren't named, such as most elements' outer s, or in no orbital, as between the atoms.", "The remaining notes are on the crystal's structure and ground state.", "In a crystal of molecules, the gap in r²SCAN+rVV10 was typically 35 to 45% narrower than by G₀W₀ in our tests."], "structure": {"cell": {"a": 8.017, "b": 5.527, "c": 17.986, "beta": 92.46}, "sites": [["C", "2a", 0.0054, -0.004, 0.1736], ["C", "2a", 0.0358, 0.9421, 0.2529], ["C", "2a", 0.1397, 0.6127, 0.8348], ["C", "2a", 0.1387, 0.1573, 0.4472], ["C", "2a", 0.1812, 0.3592, 0.4055], ["C", "2a", 0.1957, 0.1385, 0.5208], ["C", "2a", 0.2157, 0.6382, 0.7613], ["C", "2a", 0.2667, 0.3749, 0.0941], ["C", "2a", 0.2809, 0.5404, 0.4376], ["C", "2a", 0.2946, 0.3213, 0.5538], ["C", "2a", 0.2936, 0.4592, 0.1664], ["C", "2a", 0.3373, 0.5227, 0.5115], ["C", "2a", 0.3492, 0.2916, 0.633], ["C", "2a", 0.353, 0.1718, 0.0708], ["C", "2a", 0.3853, 0.5081, 0.756], ["C", "2a", 0.4047, 0.3416, 0.2152], ["C", "2a", 0.4338, 0.5, 0.6746], ["C", "2a", 0.4621, 0.052, 0.1203], ["C", "2a", 0.4891, 0.1351, 0.1929], ["H", "2a", 0.0903, 0.945, 0.1314], ["H", "2a", 0.0611, 0.0163, 0.4222], ["H", "2a", 0.1349, 0.3777, 0.3483], ["H", "2a", 0.1629, -0.0162, 0.5541], ["H", "2a", 0.1984, 0.6778, 0.8863], ["H", "2a", 0.2309, 0.8273, 0.7444], ["H", "2a", 0.2272, 0.6162, 0.1854], ["H", "2a", 0.3107, 0.6981, 0.405], ["H", "2a", 0.3701, 0.3219, 0.7753], ["H", "2a", 0.4076, 0.6731, 0.6476], ["H", "2a", 0.4148, 0.6658, 0.5355], ["H", "2a", 0.425, 0.4129, 0.271], ["H", "2a", 0.4312, 0.9684, 0.3271], ["H", "2a", 0.4734, 0.3929, 0.8988], ["O", "2a", 0.0955, 0.5299, 0.7096], ["O", "2a", 0.1517, 0.84, 0.2847], ["O", "2a", 0.3299, 0.0981, 0.6646], ["Cl", "2a", 0.121, 0.5184, 0.0361], ["Cl", "2a", 0.327, 0.0651, 0.9807]], "relaxed_in": "r²SCAN+rVV10", "starting_structure": "a measured one from the Crystallography Open Database"}, "values": {"filled_shells": {"C 2p": {"electrons_per_atom": 2.7, "centre_eV": -4.5, "lower_mark_eV": -9.0, "upper_mark_eV": -0.7}, "H 1s": {"electrons_per_atom": 0.7, "centre_eV": -5.27, "lower_mark_eV": -9.3, "upper_mark_eV": -2.4}, "O 2p": {"electrons_per_atom": 4.5, "centre_eV": -3.37, "lower_mark_eV": -7.5, "upper_mark_eV": -0.4}, "Cl 3p": {"electrons_per_atom": 5.1, "centre_eV": -3.11, "lower_mark_eV": -6.4, "upper_mark_eV": -1.2}}, "shares_within_0.3_eV_of_the_valence_band_top_percent": {"C 2p": 56, "O 2p": 30, "Cl 3p": 11, "H 1s": 1, "the rest": 2}, "shares_within_0.3_eV_of_the_conduction_band_bottom_percent": {"C 2p": 75, "O 2p": 17, "H 1s": 2, "the rest": 5}, "shares_of_the_highest_filled_state_percent": {"O 2p": 65, "C 2p": 29, "Cl 3p": 1, "H 1s": 1, "the rest": 3}, "shares_of_the_lowest_empty_state_percent": {"C 2p": 75, "O 2p": 18, "H 1s": 3, "the rest": 4}}, "ground_state": {"method": "r²SCAN+rVV10", "program": "our DFT code", "energy_above_hull_meV_per_atom": 235, "magnetic_order": "none"}, "run_times": {"this_property": ["Our DFT code, r²SCAN+rVV10 single point with density of states (76 atoms, 45 k-points, 280-point k-mesh for the density of states): 10 min on 16 vCPUs (Intel Xeon)."]}}